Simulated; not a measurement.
{"formula": "ReBr3", "space_group": "R-3m", "property": "Bader charges", "method": {"name": "r²SCAN+rVV10, with Bader's analysis of the density", "program": "our DFT code", "known_error": "In our tests on over 100 crystals, our DFT code's and VASP's mean charges of an element differed by 0.01 e in the median, and by about 0.3 e at most, in perchlorates, where our DFT code's match a calculation with all the electrons."}, "notes": ["Sites are numbered by element in the order of the structure's list, and are given only where an element's atoms differ by 0.05 e or more.", "A Bader charge is not an oxidation state: in a salt it's usually smaller, and in an alloy it also counts how the atoms share the space.", "Our own script averages the atoms' charges, and gives any maximum of the density on a bond between two like atoms of a non-metal or metalloid to those atoms.", "The values leave out spin–orbit coupling."], "caution": "The crystal's structure or ground state is in some doubt; see the notes after the results.", "values": {"mean_charges_e": {"Re": 1.06, "Br": -0.35}, "charges_of_unlike_sites_e": {"Br1": -0.32, "Br2": -0.39, "Br3": -0.35}, "mean_basin_volumes_Å3": {"Re": 14.5, "Br": 32.7}}, "structure": {"cell": {"a": 10.658, "c": 21.831}, "sites": [["Re", "18h", 0.076, 0.924, 0.2756], ["Br", "18h", 0.1068, 0.8932, 0.1682], ["Br", "18h", 0.1062, 0.8938, 0.3885], ["Br", "18h", 0.1594, 0.8406, 0.7221]], "relaxed_in": "r²SCAN+rVV10", "starting_structure": "a calculated one from the Materials Cloud three-dimensional crystals database, as copied in the data set Massive Atomic Diversity"}, "ground_state": {"method": "r²SCAN+rVV10", "program": "our DFT code", "energy_above_hull_meV_per_atom": 0, "magnetic_order": "none"}, "notes_on_the_results": {"notes": ["The basins leave out 6% of the cell, where the density is under 0.001 electrons per bohr³.", "The remaining notes are on the crystal's structure and ground state.", "An estimate puts this formula's other structure higher. It rests on a stored DFT result in VASP's r²SCAN+rVV10, shifted by a fit to the scale of our DFT code's r²SCAN+rVV10. Only the shift depends on a structure that a learned potential relaxed.", "At its size, the gap in r²SCAN+rVV10 is typically 20 to 40% too narrow, by our tests, and can be under half the real one."]}, "run_times": {"this_property": ["Our DFT code, r²SCAN+rVV10 single point with Bader charges (24 atoms, 4×4×4 k-mesh): 25 s on 16 vCPUs (AMD EPYC)."]}}